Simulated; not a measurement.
{"formula": "MgZrRhPd", "space_group": "F-43m", "property": "orbital make-up of the electronic states", "method": {"name": "r²SCAN, with Löwdin's projections of the states", "program": "our DFT code", "known_error": "In our tests on 61 crystals, our DFT code and VASP agreed within 0.05 eV on a centre and 1 point on a share nine times in ten, but another choice of orbitals often changes a share by 10 to 60% of itself, and typically moves a centre by 0.1 eV, or by 0.3 for an early metal's d and 0.7 for a metal's p."}, "notes": ["Our DFT code projects the states on free atoms' orbitals, made orthogonal by Löwdin's method, and our own script averages over energy, so counts and shares are approximate.", "A shell's centre is the mean energy of the middle 80% of its filled states, over all its element's atoms, and its marks are the means around their 10% and 90% points. Its count includes its share of the bonds, so a formally empty shell has one too.", "Energies are from the Fermi level, and states are counted down to −12 eV, or −17 for Zr 4d. A shell may have gaps between its marks, so its centre is a mean and needn't be a level. Weight in a distant band can pull a mark far out, and the centre too.", "Densities of states are of both spins, and are converged to about 5%, except beside narrow peaks and in dips. Those at the Fermi level are averaged over about 0.1 eV, so beside a steep edge they take in its tail.", "The rest of the states lies in shells that aren't named, such as most elements' outer s, or in no orbital, as between the atoms. Most metals' empty p shells aren't projected on, so their neighbours' counts and shares take in part of that weight."], "structure": {"cell": {"a": 6.445}, "sites": [["Mg", "4a", 0, 0, 0], ["Zr", "4b", 0.5, 0.5, 0.5], ["Rh", "4c", 0.25, 0.25, 0.25], ["Pd", "4d", 0.75, 0.75, 0.75]], "relaxed_in": "r²SCAN", "starting_structure": "a calculated one from the Alexandria database"}, "values": {"filled_shells": {"Zr 4d": {"electrons_per_atom": 3.0, "centre_eV": -2.88, "lower_mark_eV": -4.9, "upper_mark_eV": -0.4}, "Rh 4d": {"electrons_per_atom": 8.5, "centre_eV": -2.74, "lower_mark_eV": -4.3, "upper_mark_eV": -1.7}, "Pd 4d": {"electrons_per_atom": 9.3, "centre_eV": -3.87, "lower_mark_eV": -4.8, "upper_mark_eV": -2.3}}, "states_at_the_fermi_level_per_eV_per_atom": 0.55, "mean_states_per_eV_per_atom_in_ranges_from_the_fermi_level": {"−1.5 to 0 eV": 0.42, "−0.3 to 0 eV": 0.67, "0 to 0.3 eV": 0.58, "0 to 1.5 eV": 0.58}, "shares_at_the_fermi_level_percent": {"Zr 4d": 35, "Rh 4d": 20, "Pd 4d": 13, "the rest": 32}, "states_at_the_fermi_level_per_eV_per_atom_of_its_element": {"Zr 4d": 0.77, "Rh 4d": 0.45, "Pd 4d": 0.28}}, "ground_state": {"method": "r²SCAN", "program": "our DFT code", "energy_above_hull_meV_per_atom": 51, "magnetic_order": "none"}, "notes_on_the_results": {"notes": ["Within 1.5 eV of the Fermi level the density of states, per eV and atom and averaged over about 0.1 eV, is highest (0.80) at +0.90 eV. It stays above half of that from −0.38 to +1.18 eV. Within 1.5 eV of the Fermi level it is lowest (0.21) at −0.60 eV."]}, "run_times": {"this_property": ["Our DFT code, r²SCAN single point with density of states (4 atoms, 10×10×10 k-mesh, 18×18×18 k-mesh for the density of states): 24 s on 4 vCPUs (AMD EPYC)."]}}